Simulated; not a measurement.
{"formula": "Y3Sc7Ir4", "space_group": "C2/m", "property": "Bader charges", "method": {"name": "r²SCAN, with Bader's analysis of the density", "program": "our DFT code", "known_error": "In our tests on over 100 crystals, our DFT code's and VASP's mean charges of an element differed by 0.01 e in the median, and by about 0.3 e at most, in perchlorates, where our DFT code's match a calculation with all the electrons."}, "notes": ["Sites are numbered by element in the order of the structure's list, and are given only where an element's atoms differ by 0.05 e or more.", "A Bader charge is not an oxidation state: in a salt it's usually smaller, and in an alloy it also counts how the atoms share the space.", "Our own script averages the atoms' charges, and gives any maximum of the density on a bond between two like atoms of a non-metal or metalloid to those atoms.", "Electrons between the atoms, as in an electride, count as an atom's unless the density has a maximum there.", "The values leave out spin–orbit coupling.", "The remaining notes are on the crystal's structure and ground state.", "r²SCAN can give a metal moments that are too large, or that the real one lacks, and can choose the wrong order."], "structure": {"cell": {"a": 16.515, "b": 4.341, "c": 10.682, "beta": 125.67}, "sites": [["Y", "2a", 0, 0, 0], ["Y", "4i", 0.3047, 0, 0.2979], ["Sc", "2c", 0, 0, 0.5], ["Sc", "4i", 0.1655, 0, 0.4175], ["Sc", "4i", 0.3093, 0, 0.9728], ["Sc", "4i", 0.4913, 0, 0.7183], ["Ir", "4i", 0.104, 0, 0.8399], ["Ir", "4i", 0.32, 0, 0.717]], "relaxed_in": "r²SCAN", "starting_structure": "a calculated one from the Alexandria database"}, "values": {"mean_charges_e": {"Y": 1.52, "Sc": 1.16, "Ir": -3.17}, "charges_of_unlike_sites_e": {"Y1": 1.75, "Y2": 1.41, "Sc1": 0.62, "Sc2": 1.26, "Sc3": 1.41, "Sc4": 1.06, "Ir1": -3.36, "Ir2": -2.97}, "mean_basin_volumes_Å3": {"Y": 18.1, "Sc": 14.5, "Ir": 38.8}}, "ground_state": {"method": "r²SCAN", "program": "our DFT code", "energy_above_hull_meV_per_atom": 107, "magnetic_order": "antiferromagnetic"}, "run_times": {"this_property": ["Our DFT code, r²SCAN single point with Bader charges, 2 runs (28 atoms, 160 k-points, spin-polarised): 4.5 to 23 min each on 16 vCPUs."]}}